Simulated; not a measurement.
{"film": "amorphous In–Ga–Zn oxide (In:Ga:Zn = 1:4:1)", "defect": "an oxygen vacancy", "series": "Oxygen vacancies in amorphous In–Ga–Zn oxide (In:Ga:Zn = 1:4:1), from site to site", "method": "Plane-wave PAW DFT in our DFT code, at the one k-point (¼, ¼, ¼) and at the film's own fixed lattice. r²SCAN found the structures, with the middle of a smooth cutoff at 330 eV in the searches and then at 540 eV. HSE06, DD-PBE0 and HISS are single points at those structures, at 510 eV. DD-PBE0 has 1/ε∞ = 0.294 of exact exchange, by the film's calculated ε∞, and HISS is a double range-separated hybrid. An even number of electrons was relaxed without spin, and then tested for a lower magnetic state in r²SCAN, but in the hybrids only at saddles with a narrow gap. \"HSE06, relaxed\" is no single point, but has each structure converged again in HSE06. At each charge DFT relaxed starting structures about the site, and for a full shell that stayed there a learned potential proposed more. The lowest form at the site was taken, which needn't be the lowest in the cell. Where hops were searched, it then settled, step by step, into any lower minimum that it reaches with its electrons kept, either over less than 0.2 eV or, if that minimum is no hop away, by a way no higher than its lowest hop. Values are for the settled form unless they say otherwise. A vacancy lies at that O site of the perfect film which is left over when all O are matched to those by the least movement, so it can move while trapped electrons stay on some of the same metals. An ionised one often settles at another site, and its main level then includes that move. Annealing, which wasn't done, would let an ionised one find lower sites and the glass close up further about it, and so raise its levels. A formation energy has the Fermi level at the conduction edge, counts O from ½O₂ and H from ½H₂ at rest, and has Kumagai and Oba's correction for a charge's images. A level (q/q′) is the Fermi level at which those charges tie. Levels are counted from the same method's conduction edge in the perfect cell, with its atoms at rest, so a negative one is in the gap and a positive one in the band. That edge is at Γ, from a 2×2×2 mesh. Electrons that spread over more than a quarter of the atoms are the band's, and give no value. Atoms' shares and charges, lengths and harmonic wavenumbers are r²SCAN's. A free energy adds the ideal gas and three modes for each atom that comes or goes, and no other change in the film's vibrations or edges. To see whether the glass itself had relaxed, each full shell's form was undone, with any missing O put back in the best of up to 25 holes. A form one hop away wasn't, and may include such a gain. It's the end of one of the lowest few hops, and others may end lower. In, Ga and Zn count as bonded to O within 2.65, 2.35 and 2.5 Å, and to H within 2.45, 2.2 and 2.25. A bond to O is broken or made if it passes that by 0.15 Å on both sides. Coordinates are in Å from the O, the vacant site, the H or the middle of two H.", "film's_making": "The film is modelled by 8 cubic, periodic and stoichiometric cells of 174 atoms, with no surface and no hydrogen of their own. A learned potential cooled each from a melt, at 10 K/ps from 1,900 to 700 K, at no pressure. r²SCAN relaxed the cells to zero pressure, though a cube keeps a shear stress of about 1 GPa, and aged them: it put a vacancy (neutral, and +2) or a proton at each O, or a hydride beside each metal atom, relaxed, undid that and relaxed again, and kept any form that was over 0.04 eV lower with no O–O or metal–metal bond. A wider search can still find lower ones. A sputtered or ALD film isn't made so, and its structure may differ.", "known_errors": "At 34 sites r²SCAN's search was repeated with twice the effort and another seed. Of their 60 forms, 49 kept their energy within 0.05 eV. Seven came out lower, by up to 0.4 eV (about 30% of r²SCAN's gap), and four higher, by up to 0.75. Forms in five compositions were relaxed again in cells eight times as large, in r²SCAN at the lower cutoff and with no new search. Some bare vacancies then gave their electrons to the band, and fell by 0.4 to 1.5 eV (30% of r²SCAN's gap or more), so the small cell can hold forms that a film wouldn't. They were all three neutral ones whose filled level lay within 0.3 eV of the conduction edge, three of 13 from there to 0.7, and seven of nine at +1 within 0.6, but none of 13 deeper forms. With electrons kept at the defect, 39 levels moved by 0.05 eV (root mean square; 4% of that gap), and 81 formation energies by 0.06, but 20 others, in which more than five atoms move over 0.5 Å, by 0.18 (15%). At the same structures, 16 r²SCAN levels differed in VASP by 0.04 eV, and 40 formation energies by 0.07 (root mean squares; 3 and 5% of the gap). From each method's conduction edge, 29 levels lay on average 0.57 eV higher in r²SCAN than in the RPA with G₀W₀'s edge, and 0.40 higher in HSE06 (19 and 14% of G₀W₀'s gap). DD-PBE0's and HISS's differed from the RPA's by 2 and 5% of it (root mean squares), though their gaps are 17% wider. Where the ionised vacancy barely stays at its site, how far it settles depends on the search. ", "lab_check": "We found no measured thermodynamic level or formation energy of this defect in an amorphous film, so those and their trends with composition are unchecked. In crystalline ZnO, each method makes the vacancy deep, with no stable +1 charge, as is observed. Its filled level's depth there was 32% (1.0 eV) less than its absorption peak's energy in HSE06, which misses our bar of 0.8 eV, and 9 to 11% less in DD-PBE0 and HISS. With no bar set, 53 neutral vacancies' filled levels in amorphous InGaZnO₄ were compared with the mean optical depths of states in two sorts of transistor, which were put down to vacancies only by comparison with DFT. On average HSE06's were 17 and 31% too shallow, DD-PBE0's 36 and 13% too deep, and HISS's within 15%. HSE06's gap of amorphous InGaZnO₄ is 21% under measured ones, and DD-PBE0's and HISS's are 8 to 9% over.", "cell": {"atoms": "In12 Ga48 Zn12 O102", "side_Å": 12.89, "film's_density_g/cm³": 5.53}, "site": "cell 7, site 128 (Ga3), an O that was chosen at random, apart from its cell's others", "that_O_in_the_perfect_film": {"its_metals_(and_how_many_O_each_has)": "Ga at 1.83 Å (4 O), Ga at 1.85 Å (4 O), Ga at 1.97 Å (5 O)", "Bader_charge_e": -1.33, "electron's_potential_energy_over_the_mean_at_O_eV": -0.34, "atoms_within_3.5_Å_xyz": "O 0.00 0.00 0.00; Ga -0.40 -1.03 1.46; Ga -0.84 1.65 0.02; Ga 1.00 -0.53 -1.62; O -1.03 1.73 1.96; O 0.48 2.68 -0.78; O 2.34 0.80 -1.39; O 0.28 -2.66 0.99; O -0.21 -1.88 -2.15; O -2.08 -0.90 2.15; O -2.26 1.87 -1.11; O 0.47 0.52 -3.15; O 0.42 -0.67 3.17; O -2.46 -2.35 -0.34; O 2.35 -1.92 -1.59; Ga 1.19 2.10 -2.52"}, "cell's_gap_eV": {"r²SCAN": 1.79, "HSE06": 2.99, "DD-PBE0": 4.14, "HISS": 3.94, "HSE06, relaxed": 3.04}, "calculated_static_permittivity_in_the_correction": 11.9, "charges": [{"charge": "+2", "starting_structures": "29, of which 2 went to another place or bonding", "has_settled_at_another_O_site": {"its_metals_(and_how_many_O_each_has)": "Zn at 1.90 Å (4 O), Ga at 1.90 Å (5 O), Ga at 2.07 Å (5 O)", "Bader_charge_e": -1.3, "electron's_potential_energy_over_the_mean_at_O_eV": 0.93}, "from_the_chosen_site_Å": 2.84, "film's_change": {"furthest_move": "O by 2.80 Å", "move_over_0.5_Å": "1 O and 1 Zn", "bonds_broken": "1 Ga–O and 1 Zn–O", "bonds_made": "2 Ga–O and 2 Zn–O"}, "atoms_within_3.5_Å_xyz": "Ga -1.58 -1.43 -0.21; O -1.63 -0.28 -1.65; Ga -1.30 1.48 -1.30; O 0.87 2.08 0.87; O -0.05 -2.54 -0.15; O -1.79 1.75 0.53; Ga 1.75 -2.13 -0.18; O -2.29 -0.78 1.38; O 2.28 -1.04 1.31; O 0.17 2.23 -1.98; Ga 1.48 2.50 -0.84; O 2.27 -1.17 -1.66; Zn 2.21 1.26 1.91; Ga -0.66 3.03 1.38", "formation_energy_eV": {"r²SCAN": 2.9, "HSE06": 3.17, "DD-PBE0": 4.16, "HISS": 4.15, "HSE06, relaxed": 3.22}, "of_which_the_images'_correction_in_r²SCAN_eV": 0.42, "formation_energy_at_the_chosen_site,_before_it_settles_eV": {"r²SCAN": 5.3, "HSE06": 5.52, "DD-PBE0": 6.51, "HISS": 6.56, "HSE06, relaxed": 5.58}}, {"charge": "+1", "starting_structures": "6, of which 1 gave electrons to the conduction band", "trapped_electrons": {"of_the_highest_filled_level": "Ga with 3 O has 25% (and gains 0.45 e), Ga with 3 O has 17% (and gains 0.32 e)", "closest_of_those_metals": "Ga–Ga at 2.89 Å, against 3.07 in the perfect film"}, "film's_change": {"furthest_move": "O by 0.60 Å", "move_over_0.5_Å": "1 O and 1 Ga", "bonds_broken": "1 In–O"}, "trapped_electrons'_Kohn–Sham_level_eV": {"r²SCAN": -1.7, "HSE06": -2.43, "DD-PBE0": -3.5, "HISS": -3.19, "HSE06, relaxed": -2.3}, "formation_energy_eV": {"r²SCAN": 5.23, "HSE06": 5.33, "DD-PBE0": 5.87, "HISS": 6.03, "HSE06, relaxed": 5.35}, "of_which_the_images'_correction_in_r²SCAN_eV": 0.12}, {"charge": "0", "starting_structures": "26, of which 1 gave electrons to the conduction band", "trapped_electrons": {"of_the_highest_filled_level": "Ga with 3 O has 19% (and gains 0.67 e), Ga with 3 O has 16% (and gains 0.56 e)", "closest_of_those_metals": "Ga–Ga at 2.43 Å, against 3.07 in the perfect film"}, "film's_change": {"furthest_move": "Ga by 0.95 Å", "move_over_0.5_Å": "3 Ga and 1 O", "bonds_broken": "1 In–O and 1 Ga–O", "bonds_made": "1 Ga–O"}, "atoms_within_3.5_Å_xyz": "Ga -0.86 -1.03 0.62; Ga -0.82 1.33 0.02; Ga 1.29 -0.65 -2.13; O 0.43 2.53 -0.74; O 0.24 -2.54 0.81; O 2.22 0.71 -1.34; O -0.98 1.70 1.98; O -0.11 -1.86 -2.11; O -2.00 -1.06 2.12; O -2.25 1.84 -1.12; O -2.22 -2.19 -0.31; O 0.29 -0.55 3.37; O 2.51 -1.26 1.99; Ga 1.10 2.09 -2.52; Zn 3.22 1.27 0.19; O 0.62 0.51 -3.40", "trapped_electrons'_Kohn–Sham_level_eV": {"r²SCAN": -1.61, "HSE06": -2.39, "DD-PBE0": -3.44, "HISS": -3.1, "HSE06, relaxed": -2.39}, "formation_energy_eV": {"r²SCAN": 3.92, "HSE06": 3.77, "DD-PBE0": 3.85, "HISS": 4.13, "HSE06, relaxed": 3.77}}], "level_(+2/0)_from_the_conduction_edge_eV": {"r²SCAN": 0.51, "HSE06": 0.3, "DD-PBE0": -0.15, "HISS": -0.01, "HSE06, relaxed": 0.27}, "stable_charge_at_the_conduction_edge,_before_any_hop": {"r²SCAN": "+2", "HSE06": "+2", "DD-PBE0": "0", "HISS": "0", "HSE06, relaxed": "+2"}, "those_methods_agree_on_it": false, "levels_with_every_charge_at_the_chosen_site_eV": {"(+2/0)": {"r²SCAN": -0.69, "HSE06": -0.88, "DD-PBE0": -1.33, "HISS": -1.21, "HSE06, relaxed": -0.91}, "(+2/+1)": {"r²SCAN": -0.08, "HSE06": -0.2, "DD-PBE0": -0.63, "HISS": -0.53, "HSE06, relaxed": -0.23}, "(+1/0)": {"r²SCAN": -1.31, "HSE06": -1.55, "DD-PBE0": -2.02, "HISS": -1.9, "HSE06, relaxed": -1.58}}, "correlation_energy_U_there,_the_second_electron's_level_less_the_first's_eV": {"r²SCAN": -1.23, "HSE06": -1.36, "DD-PBE0": -1.39, "HISS": -1.37, "HSE06, relaxed": -1.35}, "note_on_the_runs": "A run of rough relaxations has up to four, with the time of all and the steps of the longest.", "run_times": ["rough r²SCAN relaxations of a search, in our DFT code, 29 runs (173 to 174 atoms): 59 to 709 s each on 8 vCPUs (AMD EPYC).", "relaxations with a learned potential, and not DFT, 2 runs (173 atoms): 6 s each on one shared H100.", "rough r²SCAN relaxations of a search, in our DFT code, 7 runs (173 to 174 atoms): 162 to 320 s each on 4 vCPUs (AMD EPYC).", "r²SCAN relaxation and single point, in our DFT code, 5 runs (173 to 174 atoms): 170 to 720 s each on 8 vCPUs (AMD EPYC, Intel Xeon).", "single points in HSE06, DD-PBE0, HISS, with the search for lower states, in our DFT code, 3 runs (173 atoms): 1,284 to 1,411 s each on 16 vCPUs (AMD EPYC, Intel Xeon).", "HSE06 relaxation and single point, in our DFT code, 3 runs (173 atoms): 414 to 836 s each on 16 vCPUs (AMD EPYC, Intel Xeon).", "single points in HSE06, DD-PBE0, HISS, with the search for lower states, in our DFT code (173 atoms): 178 s on one H100.", "HSE06 relaxation and single point, in our DFT code (173 atoms): 70 s on one H100.", "the molecule O₂ in each method, in our DFT code (2 atoms): 68 s on one H200.", "r²SCAN force constants by finite differences, in our DFT code (174 atoms): 278 s on 8 vCPUs (Intel Xeon).", "rough r²SCAN relaxations of a search, in our DFT code (174 atoms): 8 s on one H200.", "r²SCAN relaxation and single point, in our DFT code (174 atoms): 13 s on one H200.", "single points in HSE06, DD-PBE0, HISS, with the search for lower states, in our DFT code (174 atoms): 37 s on one H200.", "HSE06 relaxation and single point, in our DFT code (174 atoms): 23 s on one H200.", "single points in r²SCAN, HSE06, DD-PBE0, HISS, with the search for lower states, in our DFT code (174 atoms): 114 s on one H200.", "single points in HSE06, with the search for lower states, in our DFT code (174 atoms): 35 s on one H200."]}